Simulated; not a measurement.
{"formula": "YCr(BO3)2", "space_group": "R-3", "property": "electric field gradients and quadrupole couplings", "method": {"name": "r²SCAN+U (U = 1 eV on Cr)", "program": "dft", "known_error": "In our tests on 74 crystals, none a known magnet or with a U, 83 quadrupole couplings lay typically 10% from the measured ones, but small ones can be far off, and in four salts with nearly degenerate d orbitals Fe's Mössbauer splittings were mostly 1.6 to 3 times too large."}, "notes": ["The gradients are for atoms at rest. Vzz is the tensor's principal value of largest size. A coupling is the size of eQVzz/h, for the isotope's tabulated quadrupole moment Q (Stone, IAEA, INDC(NDS)-0833, 2021).", "The gradients are those of the magnetic state, whose order, uneven filling of the orbitals or slight distortion can give a site a gradient or an asymmetry that the structure's symmetry forbids. Where it makes a site's atoms differ, the largest is given. An NQR line leaves out the hyperfine field of that order, which would split it.", "The remaining notes are on the crystal's structure and ground state.", "In our tests on oxides, the gap in r²SCAN with a U missed measured ones by 0.5 eV on average, and was about as often too wide as too narrow.", "r²SCAN+U can choose the wrong magnetic order, or give one to a crystal that really has none."], "caution": "Some of these results are doubtful; see the notes after them.", "structure": {"cell": {"a": 4.768, "c": 15.529}, "sites": [["Y", "3a", 0, 0, 0], ["Cr", "3b", 0, 0, 0.5], ["B", "6c", 0, 0, 0.2396], ["O", "18f", 0.03, 0.3022, 0.2428]], "relaxed_in": "r²SCAN+U (U = 1 eV on Cr)", "starting_structure": "a calculated one from the Materials Project"}, "values": {"sites": {"Y": {"Vzz_1e21_V_per_m2": -6.27, "asymmetry": 0.0}, "Cr": {"Vzz_1e21_V_per_m2": -0.54, "asymmetry": 0.0, "isotope": "53Cr", "quadrupole_coupling_size_MHz": 1.96, "highest_NQR_line_MHz": 0.979}, "B": {"Vzz_1e21_V_per_m2": 2.79, "asymmetry": 0.0, "Vzz_axis": "along c", "isotope": "11B", "quadrupole_coupling_size_MHz": 2.73, "highest_NQR_line_MHz": 1.37}, "O": {"Vzz_1e21_V_per_m2": -6.31, "asymmetry": 0.88, "isotope": "17O", "quadrupole_coupling_size_MHz": 3.91, "highest_NQR_line_MHz": 1.05}}}, "ground_state": {"method": "r²SCAN+U", "program": "dft", "energy_above_hull_meV_per_atom": 14, "magnetic_order": "ferromagnetic", "kind_of_order_is_decided_in_this_method": false}, "notes_on_the_results": {"notes": ["By Löwdin's projections, B's p orbital along the axis of Vzz holds 0.52 electrons, and the two across it 0.64 each on average. These counts move charge from anions to cations, so they compare only between sites with like neighbours, and to about 0.03 electron. In our tests an imbalance of under 0.2 electron followed the gradient poorly.", "Where the asymmetry is near 1, Vzz's sign and axis say little.", "The remaining notes are on the crystal's structure and ground state.", "The magnetic order is undecided, since the lowest states are too close to rank with confidence.", "The gap depends on the order: in r²SCAN+U and on the same k-points, another state, with opposed spins and no net moment, has a gap that is 0.28 eV wider."]}, "run_times": {"this_property": ["r²SCAN+U single point with electric field gradients (10 atoms, 8×8×8 k-mesh, spin-polarised): 13 s on 16 vCPUs (AMD EPYC).", "r²SCAN+U single point (10 atoms, 8×8×8 k-mesh, spin-polarised): 15 s on 16 vCPUs (AMD EPYC).", "Together these used 7.5 vCPU-minutes."]}}